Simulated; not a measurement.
{"formula": "C", "space_group": "Fd-3m", "property": "the electronic and static permittivities, Born charges and optical vibrations at Γ", "method": {"name": "the dielectric response, starting from the crystal as relaxed in HSEsol", "program": "our DFT code", "run_in": "HSEsol", "as_run": ["Our DFT code calculated the response to a field and the vibrations at Γ by perturbation theory in HSEsol, for the relaxed crystal."], "by_quantity": ["birefringence: HSEsol, of the electrons alone, at long wavelengths; in size", "refractive index: HSEsol, of the electrons alone, at long wavelengths"], "in_general": "Perturbation theory gives the electronic permittivity and, except in most magnets, the Born charges. Where it can't take the ground state's functional, another stands in. Harmonic vibrations give the ions' part. Against measurements, r²SCAN's electronic permittivity was typically 5% off (HSE06's 2%), at worst 31% high or 66% low, and the top frequency 3%. Across 120 crystals, r²SCAN's static permittivity was typically 4% off below 20, and 21% above. Our DFT code gives the electrons' response and force constants. A repeat uses VASP. Our own scripts take slopes where runs give only forces or Berry phases, impose symmetry and sum rules, find the modes, and apply Gonze and Lee's formulas."}, "notes": ["Our DFT code calculated the response to a field and the vibrations at Γ by perturbation theory in HSEsol, for the relaxed crystal.", "The Born charges are zero by symmetry."], "values": {"electronic_permittivity": 5.57, "static_permittivity": 5.6, "refractive_index": 2.361, "birefringence": 0, "lowest_optical_vibration_at_Γ_in_cm⁻¹": 1382, "highest_vibration_at_Γ_without_the_longitudinal_shift_in_cm⁻¹": 1382, "highest_vibration_at_Γ_with_the_longitudinal_shift_in_cm⁻¹": 1382}, "structure": {"origin_choice": 2, "cell": {"a": 3.535}, "sites": [["C", "8a", 0.125, 0.125, 0.125]], "relaxed_in": "HSEsol", "starting_structure": "a measured one from the Crystallography Open Database"}, "notes_on_the_results": {"notes": ["Electronic permittivity ε∞, with the ions held: 5.57. Well below the gap and above the vibrations, the mean gives a refractive index of 2.361.", "No vibration is polar, so the static permittivity is the same.", "Optical vibrations at Γ in cm⁻¹: 1382 (×3)."]}, "run_times": {"this_calculation": ["Our DFT code, HSEsol DFPT Γ-point phonons with their ground state (2 atoms, 9×9×9 k-mesh): 39 s on 16 vCPUs (Intel Xeon).", "Our DFT code, HSEsol single point (2 atoms, 6×6×6 k-mesh): 1 s on 16 vCPUs (Intel Xeon).", "Our DFT code, HSEsol DFPT permittivity and Born charges with their ground state (2 atoms, 6×6×6 k-mesh, 6×6×6 k-mesh for the field's response in a reduced basis, 5×5×5 k-mesh for the exact exchange in that response): 9 s on 16 vCPUs (Intel Xeon).", "Together these used 13 vCPU-minutes."]}}